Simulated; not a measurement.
{"formula": "VPd6In", "space_group": "P4/mmm", "property": "orbital make-up of the electronic states", "method": {"name": "r²SCAN, with Löwdin's projections of the states", "program": "our DFT code", "known_error": "In our tests on 61 crystals, our DFT code and VASP agreed within 0.05 eV on a centre and 1 point on a share nine times in ten, but another choice of orbitals often changes a share by 10 to 60% of itself, and typically moves a centre by 0.1 eV, or by 0.3 for an early metal's d and 0.7 for a metal's p."}, "notes": ["Our DFT code projects the states on free atoms' orbitals, made orthogonal by Löwdin's method, and our own script averages over energy, so counts and shares are approximate.", "A shell's centre is the mean energy of the middle 80% of its filled states, over all its element's atoms, and its marks are the means around their 10% and 90% points. Its count includes its share of the bonds, so a formally empty shell has one too.", "Energies are from the Fermi level, and states are counted down to −12 eV, or −17 for V 3d, In 5s and In 5p. A shell may have gaps between its marks, so its centre is a mean and needn't be a level. Weight in a distant band can pull a mark far out, and the centre too.", "Densities of states are of both spins, and are converged to about 5%, except beside narrow peaks and in dips. Those at the Fermi level are averaged over about 0.1 eV, so beside a steep edge they take in its tail.", "The rest of the states lies in shells that aren't named, such as most elements' outer s, or in no orbital, as between the atoms. Most metals' empty p shells aren't projected on, so their neighbours' counts and shares take in part of that weight.", "These states are calculated without spin–orbit coupling, which would split In 5p.", "The remaining notes are on the crystal's structure and ground state.", "r²SCAN can give a metal moments that are too large, or that the real one lacks, and can choose the wrong order."], "values": {"filled_shells": {"V 3d": {"electrons_per_atom": 3.6, "centre_eV": -1.94, "lower_mark_eV": -4.6, "upper_mark_eV": -0.2}, "Pd 4d": {"electrons_per_atom": 9.3, "centre_eV": -2.82, "lower_mark_eV": -4.7, "upper_mark_eV": -0.9}, "In 5s": {"electrons_per_atom": 1.2, "centre_eV": -5.78, "lower_mark_eV": -8.0, "upper_mark_eV": -0.8}, "In 5p": {"electrons_per_atom": 1.9, "centre_eV": -3.78, "lower_mark_eV": -5.8, "upper_mark_eV": -1.2}}, "states_at_the_fermi_level_per_eV_per_atom": 0.57, "mean_states_per_eV_per_atom_in_ranges_from_the_fermi_level": {"−1.5 to 0 eV": 1.14, "−0.3 to 0 eV": 0.92, "0 to 0.3 eV": 0.31, "0 to 1.5 eV": 0.51}, "shares_at_the_fermi_level_percent": {"Pd 4d": 62, "V 3d": 27, "In 5p": 2, "In 5s": 1, "the rest": 8}, "states_at_the_fermi_level_per_eV_per_atom_of_its_element": {"V 3d": 1.22, "Pd 4d": 0.47, "In 5s": 0.039, "In 5p": 0.097}}, "structure": {"cell": {"a": 3.926, "c": 7.909}, "sites": [["V", "1a", 0, 0, 0], ["Pd", "1c", 0.5, 0.5, 0], ["Pd", "1d", 0.5, 0.5, 0.5], ["Pd", "4i", 0, 0.5, 0.2381], ["In", "1b", 0, 0, 0.5]], "relaxed_in": "r²SCAN", "starting_structure": "a calculated one from the Alexandria database"}, "ground_state": {"method": "r²SCAN", "program": "our DFT code", "energy_above_hull_meV_per_atom": 0, "magnetic_order": "antiferromagnetic"}, "notes_on_the_results": {"notes": ["Within 1.5 eV of the Fermi level the density of states, per eV and atom and averaged over about 0.1 eV, is highest (1.65) at the lower end of that range. Within 1.5 eV of the Fermi level it is lowest (0.26) at +0.20 eV."]}, "run_times": {"this_property": ["Our DFT code, r²SCAN single point with density of states (16 atoms, 7×7×7 k-mesh, 13×13×13 k-mesh for the density of states, spin-polarised): 2.4 min on 16 vCPUs (AMD EPYC)."]}}